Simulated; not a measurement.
{"fragment": "CH3CH(CH3)NC(CH2)NC(CH3)CH3", "formula": "C8H15N2", "face": "NiSi(111)", "about": "Part of a network of reactions for the thermal atomic layer deposition of NiSi on itself. The slab was cut from the crystal at rev-vdW-DF2's lattice (a = 5.156, b = 3.364, c = 5.600 Å), and is 8.2 Å thick, with its lowest 57% of atoms held and Ni and Si outermost. In rev-vdW-DF2 it had the lowest surface energy, by only 1 to 3%, of 39 endings of 9 low-index faces that aren't polar, each in its smallest cell, at chemical potentials midway between those of the film's equilibria with its two neighbouring solids. In rev-vdW-DF2's tests of this slab with Cl, CO and an adatom, a finer k-mesh than the energies' moved an energy of adsorption by up to 0.01 eV (0.8%), a wider cell (where the site was the same) by 0.009 eV (0.7%), and more held layers by 0.03 eV (2.3%), where the percentages are of those energies' mean size.", "method": "Plane-wave PAW DFT. rev-vdW-DF2 made the structures and vibrations, from starts that learned potentials proposed, and r²SCAN+rVV10, optB88-vdW and RPBE are single points on those structures. optB88-vdW is close kin to rev-vdW-DF2, so their agreement shows little, and RPBE has no dispersion, so it binds large fragments too weakly. A star marks what is adsorbed. Each fragment is alone in its cell on a clean face, where a film that grows is crowded and rough. Energies are electronic, with no zero-point energy unless they say so. The slab is Ni56Si64, with its lowest 68 atoms held, in a cell of 1.54 nm² by 25 Å, with a dipole correction. Its k-mesh is 2×2 shifted for structures and 3×3 shifted for energies, which are extrapolated from a Gaussian smearing of 0.2 eV. Each energy had a search for lower electronic states. rev-vdW-DF2's also tested for a magnet, and the other methods have spin only where it found one. Free molecules and solids were relaxed in rev-vdW-DF2 too, in cells and meshes of their own, and each method has one cutoff for them and the slab. Atoms count as bonded within 1.22 times the sum of their covalent radii plus 0.1 Å, and hollows of different stacking aren't told apart. Wavenumbers are with the slab held still, so by the reduced mass the stretch of a bond to one of its atoms is too low, by up to about half where that atom is much the lighter.", "search": "The learned potential PET-MAD relaxed 112 starts, which were made by docking it at random sites. It then tried 96 changes to the lowest. Another learned potential relaxed 144 more starts. DFT relaxed 4 of the proposed structures.", "known_errors": ["Against 9 binding energies of H, O and small molecules on Ru, Rh and Ir, derived from measurements, the mean absolute error was 0.33 eV (29% of the mean size) in rev-vdW-DF2, 0.49 (43%) in r²SCAN+rVV10, 0.33 (29%) in optB88-vdW and 0.29 (25%) in RPBE. In rev-vdW-DF2, all of them were too strong. RPBE's error is mostly that of NH₃ and two alkanes, which it binds too weakly or not at all. In rev-vdW-DF2, 7 differences between them of over 0.2 eV (0.61 on average) were 25% off, and 100% had the right sign. So rev-vdW-DF2 missed our pass mark (0.2 eV and 25%, with differences under 50% off and 85% right in sign). Trends between faces are barely tested. No measured case had a halogen, a precursor or a large ligand, or was on Mo or a compound.", "A random 75 early fragments were searched again, about three times as hard and from another seed. In rev-vdW-DF2 that found a state over 0.1 eV lower (3% of a mean formation energy) in 6 of them, by at most 0.8 eV. The larger ones among them had had about 50 to 65 starts on PET-MAD, where later ones have 112."], "first_starts_that_became_something_else_on_PET-MAD": {"cyclo[C(NCH(CH3)2)CH2N(C(CH3)2)]*": 1}, "formation_energy_eV": {"reaction": "8 CH4(g) + 2 NH3(g) → CH3CH(CH3)NC(CH2)NC(CH3)CH3* + 11.5 H2(g)", "rev-vdW-DF2": 5.84, "r²SCAN+rVV10": 6.59, "optB88-vdW": 5.7, "RPBE": 9.54, "range": "3.84 eV, 56% of their mean size (0.89 eV without RPBE)", "signs": "agree"}, "in_rev-vdW-DF2": {"bonded": "C to 1 Si (×2); N to 1 Si; N to 1 Ni and 1 Si", "bonds_to_the_slab_Å": {"C1–Si(s)": [1.99], "N5–Si(s)": [2.0], "C6–Si(s)": [2.03], "N15–Si(s)": [1.89], "N15–Ni(s)": [2.08]}, "own_bonds_Å": {"C1–C4": 1.46, "C4–N5": 1.32, "N5–C6": 1.49, "C6–C7": 1.54, "C6–C11": 1.53, "C4–N15": 1.44, "N15–C16": 1.53, "C16–C18": 1.53, "C16–C22": 1.52}, "bader_charge_e": -1.96, "bader_charges_e": {"C1": -0.53, "C4": 0.87, "N5": -1.29, "C6": -0.22, "C7": 0.01, "C11": 0.01, "N15": -1.28, "C16": 0.27, "C18": 0.01, "C22": 0.02}, "work_function_eV": {"clean": 4.92, "with_it": 4.01}, "d_band_centre_of_the_bonded_atoms_when_clean_eV": -2.01, "largest_move_of_a_slab_atom_Å": 0.35, "poses_and_their_eV_above_it_on_the_structures_mesh": [["C to 1 Si (×2); N to 1 Si; N to 1 Ni and 1 Si", 0.0], ["C to 1 Si (×2); N to 1 Si; N to 1 Ni and 1 Si", 0.37], ["C to 1 Ni; N to 1 Si (×2); C to 1 Si", 0.45], ["C to 1 Si (×2); N to 1 Si (×2)", 0.63]], "structure_Å": "C1 0.00 0.00 1.78; H2 0.77 -0.32 2.48; H3 -0.95 -0.49 2.01; C4 -0.14 1.44 1.55; N5 0.85 2.30 1.38; C6 2.29 2.10 1.71; C7 2.69 0.95 2.65; H8 2.10 0.97 3.58; H9 3.75 1.12 2.92; H10 2.65 -0.05 2.19; C11 2.74 3.39 2.40; H12 3.84 3.47 2.40; H13 2.33 4.29 1.92; H14 2.40 3.38 3.45; N15 -1.46 1.90 1.19; C16 -2.30 2.20 2.43; H17 -3.24 2.58 1.99; C18 -2.65 0.97 3.27; H19 -3.07 0.16 2.65; H20 -3.42 1.26 4.00; H21 -1.78 0.59 3.83; C22 -1.67 3.30 3.27; H23 -1.45 4.19 2.66; H24 -2.38 3.59 4.07; H25 -0.74 2.96 3.75; Si(s) 0.53 -0.61 -0.05; Si(s) 0.68 3.24 -0.39; Si(s) 3.08 1.63 -0.10; Si(s) -2.39 1.01 -0.19; Ni(s) -1.75 3.44 -0.19"}, "run_times": ["a search for a fragment's poses with the learned potential PET-MAD (145 atoms): 1,314 s on 16 vCPUs (AMD EPYC).", "relaxations with a learned potential, and not DFT (145 atoms): 30 s on one shared H100.", "rev-vdW-DF2 relaxation of a slab, 5 runs (120 to 145 atoms): 55 to 717 s each on 16 vCPUs (AMD EPYC, Intel Xeon).", "rev-vdW-DF2 single point on a slab, with a search for lower electronic states, 3 runs (120 to 145 atoms): 33 to 717 s each on 16 vCPUs (AMD EPYC, Intel Xeon).", "r²SCAN+rVV10 single point on a slab, with a search for lower electronic states, 2 runs (120 to 145 atoms): 370 to 545 s each on 16 vCPUs (AMD EPYC, Intel Xeon).", "optB88-vdW single point on a slab, with a search for lower electronic states, 2 runs (120 to 145 atoms): 79 to 115 s each on 16 vCPUs (AMD EPYC).", "RPBE single point on a slab, with a search for lower electronic states, 2 runs (120 to 145 atoms): 73 to 192 s each on 16 vCPUs (AMD EPYC, Intel Xeon).", "rev-vdW-DF2 force constants of an adsorbate by finite differences in the DFT code, 5 runs (145 atoms): 762 to 2,395 s each on 16 vCPUs (AMD EPYC, Intel Xeon)."]}